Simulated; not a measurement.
{"formula": "Cs2Sr2BiP", "space_group": "P4mm", "property": "refractive index and optical absorption", "method": {"name": "r²SCAN+rVV10 by independent particles, moved to HSE06's gap, without excitons, local fields, phonons or spin–orbit coupling", "program": "dft", "known_error": "In our tests on 54 crystals with direct gaps over 1.2 eV, it missed the refractive index measured below the gap by 3% on average, while Abbe numbers were about a quarter too high, and absorption near the edge was often only half the measured."}, "notes": ["If p, d or f levels of Bi form a band edge, spin–orbit coupling mixes them, which can brighten a weak or forbidden transition, though not one that parity forbids, and can shrink the spread between polarisations.", "The onsets share the error of HSE06's gap. In our tests on 56 compounds of Tl, Pb or Bi, HSE06 without spin–orbit coupling missed the measured gap by 0.5 eV on average, and was usually too wide.", "The remaining notes are on the crystal's structure and ground state.", "Without spin–orbit coupling, the gap in r²SCAN+rVV10 of a compound of Pb, Bi or Po can be far wider than the real one, as it is in PbTe and Bi₂Te₃.", "With spin–orbit coupling a gap in r²SCAN+rVV10 is usually too narrow, so it needn't be nearer the real one than the gap without."], "caution": "Some of these results are doubtful; see the notes after them.", "structure": {"cell": {"a": 5.513, "c": 8.573}, "sites": [["Cs", "1a", 0, 0, 0], ["Cs", "1b", 0.5, 0.5, 0.2484], ["Sr", "2c", 0.5, 0, 0.6511], ["Bi", "1a", 0, 0, 0.4305], ["P", "1b", 0.5, 0.5, 0.8115]], "relaxed_in": "r²SCAN+rVV10", "starting_structure": "a calculated one from the Open Quantum Materials Database"}, "values": {"refractive_index_at_long_wavelengths": 2.49, "electronic_permittivity": 6.22, "refractive_index_at_589_nm": 3.09, "refractive_index_at_589_nm_by_polarisation": {"across c": 3.05, "along c": 3.18}, "birefringence_at_long_wavelengths": 0.04, "birefringence_at_589_nm": 0.133, "abbe_number": null, "onset_of_direct_absorption_at_1_per_μm_eV": 1.95, "onset_above_band_gap_eV": 0.36, "onset_of_direct_absorption_at_10_per_μm_eV": 2.36, "direct_absorption_at_589_nm_per_μm": 2.8, "efficiency_of_an_ideal_solar_cell_0.5_μm_thick_by_direct_absorption_percent": 22.7}, "ground_state": {"method": "r²SCAN+rVV10", "program": "dft", "energy_above_hull_meV_per_atom": 36, "magnetic_order": "none"}, "notes_on_the_results": {"notes": ["Every transition is moved up by 0.19 eV, which makes the least direct gap 1.59 eV, as in HSE06. That is also its band gap.", "The transition across r²SCAN+rVV10's least direct gap, at Γ, is weak: its Kane energy 2|p|²/m is 0.83 eV, as a mean over polarisations (1.3 across c and 0.00 along c). That is summed over the 2 transitions within about 0.03 eV of the lowest. The first transition at that point whose mean Kane energy is 1 eV or more lies 0.37 eV higher.", "Direct absorption that is under 1 per μm, but can still matter in a thick piece, begins at the least direct gap of 1.59 eV.", "Some polarisation reaches 1 per μm at 1.85 eV, and at 2.23 eV all of them do, a spread of 0.38 eV. By axis, it is first reached at 1.85 eV across c and 2.23 eV along c.", "Up to 9 eV, the mean ε₂, smoothed by 0.1 eV, has peaks of 10 at 3.3 eV, 11 at 4.0 eV and 2.3 at 6.4 eV.", "Light of 589 nm lies above the direct gap, so the index there is the real part of a complex one, which we haven't tested and which can change fast with the wavelength. The mean index rises by 0.4307 from 656 to 486 nm, for an Abbe number of 4.9, which doesn't count, since the crystal absorbs at or near those wavelengths.", "Sunlight (AM1.5G) offers 25.9 mA/cm² above the band gap of 1.59 eV, of which a film 500 nm thick on a mirror, with no reflection at its front, absorbs 19.2. With only the radiative loss of a perfect absorber with that gap, a film's efficiency would be 22.7%.", "Spin–orbit coupling, which is left out, narrows the least direct gap by 0.43 eV, and may move the onsets by as much. The absorption at 589 nm could then be much stronger. A solar cell's efficiency could be far from this one."]}, "run_times": {"this_property": ["HSE06 single point (6 atoms, 64 k-points): 16 s on 16 vCPUs (Intel Xeon).", "r²SCAN+rVV10 single point with independent-particle optics (6 atoms, 64 k-points, 83 bands, k·p interpolation between the k-points): 43 s on 4 vCPUs (Intel Xeon).", "r²SCAN+rVV10 single point with independent-particle optics (6 atoms, 64 k-points, 1 k-point for the optics, 22 empty bands): 26 s on 4 vCPUs (Intel Xeon).", "Together these used 8.9 vCPU-minutes."]}}